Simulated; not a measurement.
{"formula": "Ta3Mo3B4", "space_group": "Amm2", "property": "Bader charges", "method": {"name": "r²SCAN, with Bader's analysis of the density", "program": "our DFT code", "known_error": "In our tests on over 100 crystals, our DFT code's and VASP's mean charges of an element differed by 0.01 e in the median, and by about 0.3 e at most, in perchlorates, where our DFT code's match a calculation with all the electrons."}, "notes": ["Sites are numbered by element in the order of the structure's list, and are given only where an element's atoms differ by 0.05 e or more.", "A Bader charge is not an oxidation state: in a salt it's usually smaller, and in an alloy it also counts how the atoms share the space.", "Our own script averages the atoms' charges, and gives any maximum of the density on a bond between two like atoms of a non-metal or metalloid to those atoms.", "Electrons between the atoms, as in an electride, count as an atom's unless the density has a maximum there.", "The values leave out spin–orbit coupling."], "values": {"mean_charges_e": {"Ta": 1.32, "Mo": 0.31, "B": -1.22}, "charges_of_unlike_sites_e": {"Mo1": 0.72, "Mo2": 0.1, "B1": -1.3, "B2": -1.19, "B3": -1.2}, "mean_basin_volumes_Å3": {"Ta": 12.3, "Mo": 14.0, "B": 10.1}}, "structure": {"cell": {"a": 3.247, "b": 8.608, "c": 8.537}, "sites": [["Ta", "2a", 0, 0, 0], ["Ta", "4d", 0, 0.178, 0.3243], ["Mo", "2a", 0, 0, 0.6479], ["Mo", "4e", 0.5, 0.2488, 0.5746], ["B", "2b", 0.5, 0, 0.2132], ["B", "2b", 0.5, 0, 0.4357], ["B", "4e", 0.5, 0.1091, 0.8221]], "relaxed_in": "r²SCAN", "starting_structure": "a calculated one from the Alexandria database"}, "ground_state": {"method": "r²SCAN", "program": "our DFT code", "energy_above_hull_meV_per_atom": 14, "magnetic_order": "none"}, "run_times": {"this_property": ["Our DFT code, r²SCAN single point with Bader charges (10 atoms, 704 k-points): 47 s on 4 vCPUs (AMD EPYC)."]}}